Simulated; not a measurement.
{"formula": "Au8ZnAl2", "space_group": "P-1", "property": "electric field gradients and quadrupole couplings", "method": {"name": "r²SCAN", "program": "dft", "known_error": "These runs use's own PAW data, which differ from the ground state's."}, "notes": ["The gradients are for atoms at rest. Vzz is the tensor's principal value of largest size. A coupling is the size of eQVzz/h, for the isotope's tabulated quadrupole moment Q (Stone, IAEA, INDC(NDS)-0833, 2021). A site's number counts its element's sites in the structure's order.", "Spin–orbit coupling is left out, which can move the gradients at and beside Au. In our tests it moved some heavy elements' by next to nothing, and Bi's in Bi₂Se₃ by over half."], "caution": "Some of these results are doubtful; see the notes after them.", "structure": {"cell": {"a": 4.827, "b": 5.985, "c": 7.423, "alpha": 109.05, "beta": 107.32, "gamma": 96.23}, "sites": [["Au", "2i", 0.1764, 0.9575, 0.374], ["Au", "2i", 0.216, 0.4448, 0.3364], ["Au", "2i", 0.2921, 0.648, 0.038], ["Au", "2i", 0.3689, 0.8609, 0.7596], ["Zn", "1a", 0, 0, 0], ["Al", "2i", 0.2684, 0.3717, 0.6776]], "relaxed_in": "r²SCAN", "starting_structure": "a calculated one from the Alexandria database"}, "values": {"sites": {"Au1": {"Vzz_1e21_V_per_m2": -15.0, "asymmetry": 0.99, "isotope": "197Au", "quadrupole_coupling_size_MHz": 199, "highest_NQR_line_MHz": 114}, "Au2": {"Vzz_1e21_V_per_m2": -10.5, "asymmetry": 0.76, "Vzz_axis": "at 50° to its shortest bond (to Al)", "isotope": "197Au", "quadrupole_coupling_size_MHz": 139, "highest_NQR_line_MHz": 75.9}, "Au3": {"Vzz_1e21_V_per_m2": 9.21, "asymmetry": 0.41, "Vzz_axis": "at 58° to its shortest bond (to Al)", "isotope": "197Au", "quadrupole_coupling_size_MHz": 122, "highest_NQR_line_MHz": 62.6}, "Au4": {"Vzz_1e21_V_per_m2": -8.0, "asymmetry": 0.17, "Vzz_axis": "at 52° to its shortest bond (to Al)", "isotope": "197Au", "quadrupole_coupling_size_MHz": 106, "highest_NQR_line_MHz": 53.2}, "Zn": {"Vzz_1e21_V_per_m2": 6.08, "asymmetry": 0.37, "isotope": "67Zn", "quadrupole_coupling_size_MHz": 17.9, "highest_NQR_line_MHz": 5.25}, "Al": {"Vzz_1e21_V_per_m2": -1.02, "asymmetry": 0.68, "isotope": "27Al", "quadrupole_coupling_size_MHz": 3.61, "highest_NQR_line_MHz": 1.01}}}, "ground_state": {"method": "r²SCAN", "program": "dft", "energy_above_hull_meV_per_atom": 8, "magnetic_order": "none"}, "notes_on_the_results": {"notes": ["At Au4, a coarser mesh of k-points changes the gradient by 5%.", "By Löwdin's projections in the DFT code, Au1's d orbitals hold 9.70 electrons, and dxy + dx²−y² − (dxz + dyz)/2 − dz² is +0.02, with z along the axis of Vzz; Au2's d orbitals hold 9.69 electrons, and dxy + dx²−y² − (dxz + dyz)/2 − dz² is +0.03, with z along the axis of Vzz; Au3's d orbitals hold 9.69 electrons, and dxy + dx²−y² − (dxz + dyz)/2 − dz² is −0.04, with z along the axis of Vzz. These counts move charge from anions to cations, so they compare only between sites with like neighbours, and to about 0.03 electron. A positive imbalance makes Vzz more positive, but uneven p orbitals, which aren't counted, often outweigh it.", "The gradient at Au1, Au2, Au3 and Au4 is less sure than the known error says. Those of linear gold(I) were 11 to 38% too small, and those of square-planar gold(III) up to 1.9 mm/s off, most of all where the measured one is near zero.", "At Zn and Al, a coarser mesh of k-points may change the gradient by up to a quarter, or by 0.04 × 10²¹ V/m² where it is small.", "Where the asymmetry is near 1, Vzz's sign and axis say little."]}, "run_times": {"this_property": ["r²SCAN single point with electric field gradients (11 atoms, 1,144 k-points): 82 s on 16 vCPUs (Intel Xeon).", "r²SCAN single point with electric field gradients on a coarser k-mesh as a check (11 atoms, 560 k-points): 16 s on 16 vCPUs (Intel Xeon).", "r²SCAN single point (11 atoms, 560 k-points): 40 s on 16 vCPUs (AMD EPYC).", "Together these used 37 vCPU-minutes."]}}